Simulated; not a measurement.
{"formula": "LaAg2CuF8", "space_group": "P-1", "property": "Bader charges", "method": {"name": "r²SCAN+U (U = 3 eV on Cu), with Bader's analysis of the density", "program": "our DFT code", "known_error": "In our tests on over 100 crystals, our DFT code's and VASP's mean charges of an element differed by 0.01 e in the median, and by about 0.3 e at most, in perchlorates, where our DFT code's match a calculation with all the electrons."}, "notes": ["Sites are numbered by element in the order of the structure's list, and are given only where an element's atoms differ by 0.05 e or more.", "A Bader charge is not an oxidation state: in a salt it's usually smaller, and in an alloy it also counts how the atoms share the space.", "Our own script averages the atoms' charges, and gives any maximum of the density on a bond between two like atoms of a non-metal or metalloid to those atoms.", "Electrons between the atoms, as in an electride, count as an atom's unless the density has a maximum there.", "The remaining notes are on the crystal's structure and ground state.", "r²SCAN+U can choose the wrong magnetic order, or give one to a crystal that really has none."], "caution": "The crystal's structure or ground state is in some doubt; see the notes after the results.", "values": {"mean_charges_e": {"Ag": 1.07, "La": 2.39, "Cu": 1.41, "F": -0.74}, "charges_of_unlike_sites_e": {"F1": -0.75, "F2": -0.75, "F3": -0.7, "F4": -0.76}, "mean_basin_volumes_Å3": {"Ag": 17.3, "La": 17.7, "Cu": 11.5, "F": 13.7}}, "structure": {"cell": {"a": 4.086, "b": 5.289, "c": 8.054, "alpha": 88.92, "beta": 89.72, "gamma": 87.11}, "sites": [["Ag", "2i", 0.4648, 0.49, 0.2727], ["La", "1a", 0, 0, 0], ["Cu", "1b", 0, 0, 0.5], ["F", "2i", 0.0416, 0.3519, 0.8133], ["F", "2i", 0.0477, 0.137, 0.287], ["F", "2i", 0.3668, 0.7597, 0.4735], ["F", "2i", 0.5001, 0.7672, 0.9425]], "relaxed_in": "r²SCAN+U (U = 3 eV on Cu)", "starting_structure": "a calculated one from the Alexandria database"}, "ground_state": {"method": "r²SCAN+U", "program": "our DFT code", "energy_above_hull_meV_per_atom": 76, "magnetic_order": "ferrimagnetic", "kind_of_order_is_decided_in_this_method": false}, "notes_on_the_results": {"notes": ["The remaining notes are on the crystal's structure and ground state.", "The ground state's Fermi level lies about 0.2 eV below a gap of about 1.7 eV, with 1 hole between them for every 12 atoms.", "The crystal comes out as a metal with its U, which suits insulators: a U favours moments, and an order of charges or orbitals that would open a gap can be missed."]}, "run_times": {"this_property": ["Our DFT code, r²SCAN+U single point with Bader charges (12 atoms, 504 k-points, spin-polarised): 75 s on 16 vCPUs (AMD EPYC)."]}}